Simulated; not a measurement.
{"formula": "FeScO2Br2", "space_group": "Pmm2", "property": "band gap", "method": {"name": "HSE06, without phonons or spin–orbit coupling", "program": "dft", "known_error": "In our tests on 44 magnetic insulators of 3d metals, HSE06 missed the measured gap, mostly an edge of absorption, by 0.7 eV on average, and was usually too wide."}, "notes": ["Whether the gap is direct is judged in the zone of the magnetic cell, which is 4 times as large as the crystal's primitive cell and folds its bands.", "Excitations within a partly filled d shell can absorb light far below this gap.", "The remaining notes are on the crystal's structure and ground state.", "r²SCAN+U+rVV10 can choose the wrong magnetic order, or give one to a crystal that really has none."], "values": {"band_gap_eV": 2.8, "gap_type": "direct", "least_direct_gap_eV": 2.8, "sizes_of_the_largest_moments_within_atomic_spheres_μB": {"Fe": 3.95, "Br": 0.19, "O": 0.18}}, "structure": {"cell": {"a": 3.479, "b": 3.874, "c": 8.508}, "sites": [["Fe", "1a", 0, 0, 0], ["Sc", "1d", 0.5, 0.5, 0.2109], ["O", "1b", 0, 0.5, 0.0649], ["O", "1c", 0.5, 0, 0.1376], ["Br", "1b", 0, 0.5, 0.445], ["Br", "1c", 0.5, 0, 0.7823]], "relaxed_in": "r²SCAN+U+rVV10 (U = 2.5 eV on Fe)", "starting_structure": "a calculated one from the Open Quantum Materials Database"}, "ground_state": {"method": "r²SCAN+U+rVV10", "program": "dft", "energy_above_hull_meV_per_atom": 30, "band_gap_eV": 2.11, "magnetic_order": "antiferromagnetic"}, "run_times": {"this_property": ["HSE06 single point with band energies (24 atoms, 3×3×3 k-mesh, bands at 6 k-points, spin-polarised): 67 s on 16 vCPUs (AMD EPYC)."]}}